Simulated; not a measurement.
{"formula": "HgMnS2", "space_group": "R-3m", "property": "band gap", "method": {"name": "HSE06, without phonons or spin–orbit coupling, but for the values that name the coupling", "program": "dft", "known_error": "In our tests on 44 magnetic insulators of 3d metals, HSE06 missed the measured gap, mostly an edge of absorption, by 0.7 eV on average, and was usually too wide."}, "notes": ["Whether the gap is direct is judged in the zone of the magnetic cell, which is twice as large as the crystal's primitive cell and folds its bands.", "HSE06 can hold up moments and open a false gap in a compound that is really a metal, as many with one d electron or a mixed valence are.", "That is with the moments along c, and is only an estimate, since a magnet's band edges may be other states in the two methods.", "The remaining notes are on the crystal's structure and ground state.", "r²SCAN can choose the wrong magnetic order, or give one to a crystal that really has none."], "caution": "The crystal's structure or ground state is in some doubt; see the notes after the results.", "values": {"band_gap_eV": 0.15, "gap_type": "indirect", "least_direct_gap_eV": 0.76, "band_gap_with_spin_orbit_eV": 0.14}, "structure": {"cell": {"a": 3.362, "c": 27.114}, "sites": [["Hg", "3a", 0, 0, 0], ["Mn", "3b", 0, 0, 0.5], ["S", "6c", 0, 0, 0.1181]], "relaxed_in": "r²SCAN", "starting_structure": "a calculated one from the Alexandria database"}, "ground_state": {"method": "r²SCAN", "program": "dft", "energy_above_hull_meV_per_atom": 102, "band_gap_eV": 0.17, "band_gap_with_spin_orbit_eV": 0.16, "magnetic_order": "antiferromagnetic"}, "notes_on_the_results": {"notes": ["The gap with spin–orbit coupling is HSE06's, less the 0.01 eV that the coupling takes from the gap in r²SCAN on this structure.", "The coupling changes the ground state's gap by at most a third, and on average narrows its direct gaps by under a third of the least one, so the bands are taken not to be inverted by it.", "The remaining notes are on the crystal's structure and ground state.", "Another structure of this formula, one from the Materials Project in space group R3m, lies 66 meV per atom below the crystal.", "Calculated moments can open a gap as narrow as this crystal's in one that is really a metal, as r²SCAN's do in TaSe₂, though a real gap may also be wider."]}, "run_times": {"this_property": ["HSE06 single point with band energies, 5 runs (8 atoms, 49 k-points, spin-polarised): from 24 s (bands at 9 k-points) to 40 s (bands at 7 k-points) on 16 vCPUs (Intel Xeon), summing to 2.7 min.", "PBEsol+U single point, 6 runs (8 atoms, 25 k-points, spin-polarised): 6 to 11 s each on 4 vCPUs (Intel Xeon), summing to 52 s.", "PBEsol+U search for the lowest filling of the orbitals (8 atoms, 25 k-points, spin-polarised, light settings): 7 s on 4 vCPUs (Intel Xeon).", "Together these used 47 vCPU-minutes."]}}